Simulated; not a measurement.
{"formula": "NaZnCl3", "space_group": "C2/c", "property": "band gap", "method": {"name": "HSE06, without phonons or spin–orbit coupling, but for the values that name the coupling", "program": "dft"}, "structure": {"cell": {"a": 13.899, "b": 11.838, "c": 6.718, "beta": 115.52}, "sites": [["Na", "4e", 0, 0.1015, 0.25], ["Na", "4e", 0, 0.7475, 0.25], ["Zn", "8f", 0.204, 0.4164, 0.1497], ["Cl", "8f", 0.1176, 0.0781, 0.6932], ["Cl", "8f", 0.1311, 0.2562, 0.1911], ["Cl", "8f", 0.1388, 0.4323, 0.7691]], "relaxed_in": "r²SCAN+rVV10", "starting_structure": "a calculated one from the Alexandria database"}, "values": {"band_gap_eV": 5.82, "gap_type": "direct", "valence_top_at": "Γ", "conduction_bottom_at": "Γ", "least_direct_gap_eV": 5.82, "band_gap_with_spin_orbit_eV": 5.81}, "ground_state": {"method": "r²SCAN+rVV10", "program": "dft", "energy_above_hull_meV_per_atom": 32, "band_gap_eV": 4.9, "magnetic_order": "none"}, "notes_on_the_results": {"notes": ["The gap with spin–orbit coupling is HSE06's, less the 0.01 eV that the coupling takes from the gap in r²SCAN on this structure."], "on_the_method": {"known_error": "In our tests on ten ionic halides to which it gave 4 to 6 eV, HSE06 was 1.1 to 2.6 eV narrower than the measured band gap."}}, "run_times": {"this_property": ["HSE06 single point with band energies (20 atoms, 12 k-points, bands at 3 k-points): 14 s on 16 vCPUs (AMD EPYC).", "r²SCAN single point (20 atoms, 24 k-points): 10 s on 4 vCPUs (AMD EPYC).", "r²SCAN single point (20 atoms, 90 k-points): 7 s on 16 vCPUs (AMD EPYC).", "r²SCAN single point with band energies (20 atoms, 24 k-points, bands at 65 k-points): 11 s on 16 vCPUs (AMD EPYC).", "r²SCAN single point with band energies, 2 runs (20 atoms, 24 k-points, bands at 10 k-points): 11 to 27 s each on 4 vCPUs.", "r²SCAN+SOC single point with band energies (20 atoms, 24 k-points, with a search for the band edges over many further k-points): 22 s on 16 vCPUs (AMD EPYC).", "Together these used 18 vCPU-minutes.", "Of these, the runs added for a study of the band edges with spin–orbit coupling (methods run: r²SCAN, r²SCAN+SOC) used 14 vCPU-minutes.", "A calculation may also rest on runs that weren't added for it."]}}